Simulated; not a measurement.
{"step": "Zr(cyclo[C(CH3)CHCCHCH])(CH3O)(MeCp)(CH3)* → Zr(CH3O)(MeCp)(CH3)* + cyclo[C(CH3)CHCCHCH]*", "abbreviations": {"MeCp": "methylcyclopentadienyl, C6H7"}, "face": "D0₂₃-ZrAl₃(110)", "about": "Part of a network of reactions for the thermal atomic layer deposition of ZrAl3 on itself. The slab was cut from the crystal at rev-vdW-DF2's lattice (a = 4.007, c = 17.296 Å), and is 8.6 Å thick, with its lowest 57% of atoms held and Al outermost. In rev-vdW-DF2 it had the lowest surface energy of 26 endings of 5 low-index faces that aren't polar, each in its smallest cell, at chemical potentials midway between those of the film's equilibria with its two neighbouring solids. In rev-vdW-DF2's tests of this slab with Cl, CO and an adatom, a finer k-mesh than the energies' moved an energy of adsorption by up to 0.03 eV (1.9%), a wider cell (where the site was the same) by 0.01 eV (0.7%), and more held layers by 0.05 eV (3.6%), where the percentages are of those energies' mean size. The film is taken to be this form of the crystal, though it may grow in another, or be amorphous.", "method": "Plane-wave PAW DFT in our DFT code. rev-vdW-DF2 made the structures and vibrations, from starts that learned potentials proposed, and r²SCAN+rVV10, optB88-vdW and RPBE are single points on those structures. optB88-vdW is close kin to rev-vdW-DF2, so their agreement shows little, and RPBE has no dispersion, so it binds large fragments too weakly. A star marks what is adsorbed. Each fragment is alone in its cell on a clean face, where a film that grows is crowded and rough. Energies are electronic, with no zero-point energy unless they say so. The slab is Al110Zr30, with its lowest 80 atoms held, in a cell of 2.45 nm² by 27.5 Å, with a dipole correction. Its k-mesh is 2×2 shifted for structures and 2×2 shifted for energies, which are extrapolated from a Gaussian smearing of 0.2 eV. Each energy had a search for lower electronic states. rev-vdW-DF2's also tested for a magnet, and the other methods have spin only where it found one. Wavenumbers are with the slab held still, so by the reduced mass the stretch of a bond to one of its atoms is too low, by up to about half where that atom is much the lighter. Reactants and products are each at their lowest found, and apart, from runs that aren't among those timed here. Atoms count as bonded within 1.22 times the sum of their covalent radii plus 0.1 Å, and hollows of different stacking aren't told apart.", "search": "The learned potential PET-MAD began 32 scans, and refined the lowest, which it also tried at 24 other places. Another learned potential climbed from 32 copies of the lowest tops. DFT tried 3 of the lowest paths, and a lower one may exist. Moves between sites and conformers are taken to be faster than the step. One calculator jumped between all these structures, which is the likely cause of any warning on its trajectory's energy.", "known_errors": ["Against 15 barriers of small molecules on Ru, Rh, Ir and NiAl, derived from measurements (three are those of functionals that match molecular beams, one of them RPBE), the mean absolute error was 0.41 eV (46% of the mean size) in rev-vdW-DF2, 0.50 (55%) in r²SCAN+rVV10, 0.35 (39%) in optB88-vdW and 0.16 (18%) in RPBE. On average rev-vdW-DF2 put the 7 from the gas 0.56 eV (77%) too low, the 5 splittings on the surface 0.29 eV (31%) too low and the 3 recombinations 0.28 eV (22%) too high. In rev-vdW-DF2, 29 differences between them of over 0.2 eV (0.87 on average) were 58% off, and 86% had the right sign. So rev-vdW-DF2 missed our pass mark (0.2 eV and 25%, with differences under 50% off and 85% right in sign). RPBE met it. Trends between faces are barely tested. No measured case had a halogen, a precursor or a large ligand, or was on Mo or a silicide.", "In all 26 whole reactions that were checked against tabulated enthalpies (of metal halides, carbonyls and RuO₄), all four methods put the way from the gaseous precursor to the film too far uphill, by a mean 1.6 to 1.9 eV a molecule (47% to 57% of the mean size). Their spread doesn't show this error, and how it's shared among the steps is unknown.", "A random 162 steps were searched again on PET-MAD alone, about three times as hard and from another seed. In rev-vdW-DF2 its top was over 0.1 eV lower (about 14% of a typical barrier) in 24, and that much higher in 11. Only 10 of the lower ones were converged saddles that lead to the products, and those were at most 0.5 eV lower.", "As a test of the program alone, VASP made r²SCAN+rVV10 single points on the same structures for 1099 steps of smaller fragments without spin. Its barriers differed from our DFT code's by a mean 0.004 eV (0.6% of their mean size), and by at most 0.03."], "outcome": "The top is a saddle that was converged on DFT's forces, with a negative curvature along its mode. DFT relaxations from its two sides gave the structures before and after it. Those could stop at 0.05 eV/Å, so either may be a shelf and no true minimum.", "top_above_the_reactants_eV": {"r²SCAN+rVV10": 0.47, "optB88-vdW": 0.56, "RPBE": 0.73}, "reaction_energy_eV": {"rev-vdW-DF2": -0.04, "r²SCAN+rVV10": -0.04, "optB88-vdW": 0.1, "RPBE": 0.05, "range": "0.14 eV, of values near zero (0.14 eV without RPBE)", "signs": "differ"}, "rates": {"about": "By transition-state theory, at kT/h over the highest in free energy of the top and the two sides, with no tunnelling, diffusion or count of equivalent paths. Where two fragments meet, a constant is per site, and is to be multiplied by both coverages. The adsorbate's atoms vibrate harmonically on a rigid slab, with imaginary modes and those under 50 cm⁻¹ raised to that, which understates the entropy of what is loosely bound.", "°C": [200, 300, 400], "forward": {"rev-vdW-DF2_zero_point_change_to_the_top_eV": -0.09, "rev-vdW-DF2_prefactor_over_the_top_at_300_°C_per_s": "6.8e+13", "log10_rate_constant_per_s": {"rev-vdW-DF2": [9.9, 10.7, 11.2], "r²SCAN+rVV10": [9.7, 10.5, 11.0], "optB88-vdW": [8.7, 9.7, 10.4], "RPBE": [6.9, 8.1, 9.1], "range": [3.0, 2.6, 2.1], "range_without_RPBE": [1.2, 1.0, 0.8]}}, "backward": {"rev-vdW-DF2_zero_point_change_to_the_top_eV": -0.02, "rev-vdW-DF2_prefactor_over_the_top_at_300_°C_per_s": "1.1e+13", "log10_rate_constant_per_s": {"rev-vdW-DF2": [8.1, 8.9, 9.6], "r²SCAN+rVV10": [7.8, 8.7, 9.4], "optB88-vdW": [8.4, 9.2, 9.8], "RPBE": [5.9, 7.2, 8.1], "range": [2.5, 2.0, 1.7], "range_without_RPBE": [0.6, 0.5, 0.4]}}}, "in_rev-vdW-DF2": {"apart": {"Zr(cyclo[C(CH3)CHCCHCH])(CH3O)(MeCp)(CH3)*": "C to 1 Al; O to 1 Al", "Zr(CH3O)(MeCp)(CH3)*": "Zr to 5 Al; C to 1 Al; O to 1 Al", "cyclo[C(CH3)CHCCHCH]*": "C to 1 Al; C to 2 Al"}, "along_the_path": {"before": {"eV_against_the_top_on_the_structures_mesh": -0.29, "parting_Zr1–C26_Å": 2.42, "bonded": "Zr to 4 Al and 1 Zr; C to 1 Al (×5); O to 1 Al"}, "top": {"eV_against_the_top_on_the_structures_mesh": 0.0, "parting_Zr1–C26_Å": 3.14, "bonded": "Zr to 4 Al and 1 Zr; C to 1 Al (×3); O to 1 Al"}, "after": {"eV_against_the_top_on_the_structures_mesh": -0.25, "parting_Zr1–C26_Å": 3.93, "bonded": "Zr to 4 Al and 1 Zr; C to 1 Al (×2); C to 2 Al; O to 1 Al"}}, "at_the_top": {"bonds_to_the_slab_Å": {"Zr1–Al(s)": [3.03, 3.11, 3.12, 3.22], "Zr1–Zr(s)": [3.2], "C2–Al(s)": [2.18], "C26–Al(s)": [1.98], "C27–Al(s)": [2.15], "O35–Al(s)": [1.86]}, "own_bonds_Å": {"Zr1–C2": 2.46, "Zr1–H3": 2.26, "Zr1–C10": 2.61, "C6–C10": 1.5, "Zr1–C11": 2.6, "C10–C11": 1.42, "Zr1–C13": 2.56, "C11–C13": 1.41, "Zr1–C15": 2.53, "C13–C15": 1.43, "Zr1–C17": 2.55, "C10–C17": 1.42, "C15–C17": 1.42, "C19–C23": 1.5, "C23–C24": 1.41, "C24–C26": 1.43, "C26–C27": 1.47, "C23–C29": 1.41, "C27–C29": 1.43, "Zr1–O35": 2.17, "C31–O35": 1.43}, "bader_charge_e": -1.79, "bader_charges_e": {"Zr1": 1.67, "C2": -0.72, "C6": 0.04, "C10": -0.12, "C11": -0.12, "C13": -0.17, "C15": -0.19, "C17": -0.15, "C19": 0.03, "C23": -0.03, "C24": -0.08, "C26": -0.84, "C27": -0.46, "C29": -0.11, "C31": 0.47, "O35": -1.35}, "work_function_eV": {"clean": 4.21, "with_it": 3.71}, "d_band_centre_of_the_bonded_atoms_when_clean_eV": 1.24, "largest_move_of_a_slab_atom_Å": 0.3, "wavenumbers_cm-1": "84i 40 44 47 55 60 72 77 82 82 104 117 121 147 169 170 184 191 207 230 238 265 276 297 322 326 333 336 365 378 439 521 585 588 595 604 606 627 628 754 779 787 792 823 835 851 857 882 920 939 963 967 1001 1010 1012 1018 1026 1029 1041 1052 1127 1143 1144 1215 1223 1225 1239 1253 1307 1333 1346 1356 1360 1366 1373 1397 1400 1415 1429 1431 1432 1437 1447 1453 1479 1489 2756 2906 2918 2939 2941 2968 2975 2993 2995 3012 3016 3021 3064 3082 3100 3103 3114 3144 3144", "structure_Å": "Zr1 0.00 0.00 1.70; C2 2.40 0.41 2.08; H3 1.94 -0.32 2.81; H4 2.53 1.35 2.63; H5 3.40 -0.04 1.97; C6 0.78 0.43 5.26; H7 1.18 1.44 5.08; H8 1.62 -0.28 5.23; H9 0.38 0.42 6.29; C10 -0.30 0.05 4.29; C11 -1.32 0.89 3.76; H12 -1.41 1.96 3.91; C13 -2.20 0.10 2.99; H14 -3.09 0.46 2.47; C15 -1.74 -1.25 3.04; H16 -2.24 -2.12 2.62; C17 -0.56 -1.27 3.84; H18 0.02 -2.15 4.08; C19 0.93 -6.14 3.88; H20 1.14 -7.03 3.26; H21 1.56 -6.22 4.78; H22 -0.12 -6.22 4.20; C23 1.18 -4.88 3.13; C24 0.22 -4.10 2.45; H25 -0.84 -4.36 2.40; C26 0.82 -3.03 1.74; C27 2.27 -3.18 2.00; H28 3.01 -2.39 1.87; C29 2.44 -4.30 2.87; H30 3.40 -4.64 3.28; C31 0.51 3.20 2.49; H32 0.61 2.80 3.51; H33 -0.20 4.04 2.48; H34 1.50 3.57 2.15; O35 0.04 2.17 1.61; Zr(s) -0.09 -0.19 -1.50; Al(s) -2.41 -1.25 -0.04; Al(s) -0.09 -2.62 0.03; Al(s) -0.17 2.46 -0.21; Al(s) 2.33 0.80 -0.07; Al(s) 2.59 -4.24 0.15"}}, "notes": ["Whatever has over nine atoms other than H is in a wider cell than the rest. Each energy is taken against its own cell's clean slab."], "run_times": ["a search for a fragment's poses with the learned potential PET-MAD (175 atoms): 2,904 s on 16 vCPUs (AMD EPYC).", "a search for a step's saddles with the learned potential PET-MAD (175 atoms): 2,196 s on 16 vCPUs (AMD EPYC).", "rev-vdW-DF2 search for a saddle and its ends in our DFT code, with the learned potential PET-MAD choosing the steps, 2 runs (175 atoms): 1,656 to 3,076 s each on 16 vCPUs (AMD EPYC, Intel Xeon).", "rev-vdW-DF2 relaxation of a slab in our DFT code (140 atoms): 65 s on 16 vCPUs (AMD EPYC).", "rev-vdW-DF2 single point on a slab in our DFT code, with a search for lower electronic states, 3 runs (140 to 175 atoms): 54 to 640 s each on 16 vCPUs (AMD EPYC, Intel Xeon).", "r²SCAN+rVV10 single point on a slab in our DFT code, with a search for lower electronic states, 2 runs (140 to 175 atoms): 183 to 318 s each on 16 vCPUs (AMD EPYC, Intel Xeon).", "optB88-vdW single point on a slab in our DFT code, with a search for lower electronic states, 2 runs (140 to 175 atoms): 87 to 158 s each on 16 vCPUs (Intel Xeon).", "RPBE single point on a slab in our DFT code, with a search for lower electronic states, 2 runs (140 to 175 atoms): 33 to 149 s each on 16 vCPUs (AMD EPYC, Intel Xeon).", "searches for saddles and their ends with a learned potential, and not DFT (175 atoms): 27 s on one shared H100.", "rev-vdW-DF2 force constants of an adsorbate by finite differences in our DFT code, 6 runs (175 atoms): 1,298 to 3,544 s each on 16 vCPUs (AMD EPYC, Intel Xeon)."]}